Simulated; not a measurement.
{"series": "Permittivity and gap: perovskite BaTiO₃ with 4 La for Ba in 8 formula units, made neutral, with its cations in a quasi-random order, stress-free", "what_changes": "what makes it neutral", "about": "These values are gathered from the members' own records, and the series may have further members that aren't given here. A pair of members is compared in the methods that have both. The methods disagree on it if two put it in opposite orders, each by more than any stated margin, and it's otherwise too close to tell if one is within that margin. Signs are counted likewise. A percentage is null where the mean size is within the margin. Agreement between methods doesn't show that they're right.", "quantities": [{"quantity": "1000 over the mean static permittivity", "methods_and_checks": ["DFT in VASP at 0 K, in small ordered cells, from structures that the learned potential PET-MAD proposed. Each functional has its own relaxations. A ferroelectric cell's permittivity is that of one frozen domain. So a dopant or strain that makes it more polar can lower it here, and yet raise it at room temperature, by bringing the Curie point nearer. No such permittivity has a check against measurements. Of the checks against measurements that bear on such cells, r²SCAN+rVV10 passed 2 and missed 3, as the members' records say. It missed the check of changes with doping and alloying. A doped cell is one arrangement in one shape of cell, either of which can decide the sign of a change."], "members": [{"member": "4 Al for Ti", "note": "As the cell repeats, its added La and Al atoms form an endless network of sites under 4 Å apart. By formal charges, its ions' shifts give a polarisation in µC/cm² of 1.5 in r²SCAN+rVV10, 0.8 in PBEsol and 1 in the LDA. Its own record lists a doubt.", "r²SCAN+rVV10": 15.9, "PBEsol": 12.3, "LDA": 16.1}, {"member": "4 Ga for Ti", "note": "As the cell repeats, its added La and Ga atoms form an endless network of sites under 4 Å apart. By formal charges, its ions' shifts give a polarisation in µC/cm² of 5.8 in r²SCAN+rVV10, 6.5 in PBEsol and 5 in the LDA. Its own record lists a doubt.", "r²SCAN+rVV10": 13.3, "PBEsol": 13.1, "LDA": 15.9}, {"member": "4 Sc for Ti", "note": "As the cell repeats, its added La and Sc atoms form an endless network of sites under 4 Å apart. By formal charges, its ions' shifts give a polarisation in µC/cm² of 15.1 in r²SCAN+rVV10, 17 in PBEsol and 14.7 in the LDA. Its own record lists a doubt.", "r²SCAN+rVV10": 20.3, "PBEsol": 18.8, "LDA": 18.5}], "agreement": {"margin": 0.4, "all methods": {"on_each_member's_sign": {"agree": 3, "disagree": 0}, "on_each_pair's_order": {"agree": 2, "disagree": 1}}, "PBEsol against r²SCAN+rVV10": {"on_each_member's_sign": {"agree": 3, "disagree": 0}, "on_each_pair's_order": {"agree": 2, "disagree": 1}, "mean_difference": -1.77, "mean_absolute_difference_as_percent_of_the_mean_size": 10.7, "mean_absolute_difference_in_changes_between_members_as_percent_of_their_mean_size": 48.6}, "LDA against r²SCAN+rVV10": {"on_each_member's_sign": {"agree": 3, "disagree": 0}, "on_each_pair's_order": {"agree": 2, "disagree": 0, "too_close_to_tell": 1}, "mean_difference": 0.333, "mean_absolute_difference_as_percent_of_the_mean_size": 9.3, "mean_absolute_difference_in_changes_between_members_as_percent_of_their_mean_size": 62.9}}}, {"quantity": "the permittivity between fields of ±1 MV/cm along the most polarisable axis", "methods_and_checks": ["DFT in VASP at 0 K, in small ordered cells, from structures that the learned potential PET-MAD proposed. Each functional has its own relaxations. Of the checks against measurements that bear on such cells, r²SCAN+rVV10 passed none and missed 1, as the members' records say. A doped cell is one arrangement in one shape of cell, either of which can decide the sign of a change."], "members": [{"member": "4 Al for Ti", "note": "As the cell repeats, its added La and Al atoms form an endless network of sites under 4 Å apart. Its own record lists a doubt.", "r²SCAN+rVV10": 75.3, "PBEsol": 105.0, "LDA": 76.9}, {"member": "4 Ga for Ti", "note": "As the cell repeats, its added La and Ga atoms form an endless network of sites under 4 Å apart. Its own record lists a doubt.", "r²SCAN+rVV10": 72.1, "PBEsol": 75.4, "LDA": 60.4}, {"member": "4 Sc for Ti", "note": "As the cell repeats, its added La and Sc atoms form an endless network of sites under 4 Å apart. Its own record lists a doubt.", "r²SCAN+rVV10": 53.0, "PBEsol": 56.1, "LDA": 111.0}], "agreement": {"margin": 2.3, "all methods": {"on_each_member's_sign": {"agree": 3, "disagree": 0}, "on_each_pair's_order": {"agree": 1, "disagree": 2}}, "PBEsol against r²SCAN+rVV10": {"on_each_member's_sign": {"agree": 3, "disagree": 0}, "on_each_pair's_order": {"agree": 3, "disagree": 0}, "mean_difference": 12.0, "mean_absolute_difference_as_percent_of_the_mean_size": 18.0, "mean_absolute_difference_in_changes_between_members_as_percent_of_their_mean_size": 119.3}, "LDA against r²SCAN+rVV10": {"on_each_member's_sign": {"agree": 3, "disagree": 0}, "on_each_pair's_order": {"agree": 1, "disagree": 2}, "mean_difference": 16.0, "mean_absolute_difference_as_percent_of_the_mean_size": 35.6, "mean_absolute_difference_in_changes_between_members_as_percent_of_their_mean_size": 312.6}}}, {"quantity": "the gap, in eV", "methods_and_checks": ["DFT in VASP at 0 K, in small ordered cells, from structures that the learned potential PET-MAD proposed. Each functional has its own relaxations, but for the hybrids and any G₀W₀, which are on the r²SCAN+rVV10 structures. Of the checks against measurements that bear on such cells, HSE06 passed 1 and missed none, as the members' records say. A doped cell is one arrangement in one shape of cell, either of which can decide the sign of a change."], "members": [{"member": "4 Al for Ti", "note": "As the cell repeats, its added La and Al atoms form an endless network of sites under 4 Å apart. Its own record lists a doubt.", "r²SCAN+rVV10": 2.58, "PBEsol": 2.24, "LDA": 2.23, "HSE06": 3.72, "dielectric-dependent hybrid": 3.83}, {"member": "4 Ga for Ti", "note": "As the cell repeats, its added La and Ga atoms form an endless network of sites under 4 Å apart. Its own record lists a doubt.", "r²SCAN+rVV10": 2.85, "PBEsol": 2.49, "LDA": 2.45, "HSE06": 4.03, "dielectric-dependent hybrid": 4.09}, {"member": "4 Sc for Ti", "note": "As the cell repeats, its added La and Sc atoms form an endless network of sites under 4 Å apart. Its own record lists a doubt.", "r²SCAN+rVV10": 3.02, "PBEsol": 2.63, "LDA": 2.49, "HSE06": 4.2, "dielectric-dependent hybrid": 4.29}], "agreement": {"margin": 0.02, "all methods": {"on_each_member's_sign": {"agree": 3, "disagree": 0}, "on_each_pair's_order": {"agree": 3, "disagree": 0}}, "PBEsol against r²SCAN+rVV10": {"on_each_member's_sign": {"agree": 3, "disagree": 0}, "on_each_pair's_order": {"agree": 3, "disagree": 0}, "mean_difference": -0.363, "mean_absolute_difference_as_percent_of_the_mean_size": 12.9, "mean_absolute_difference_in_changes_between_members_as_percent_of_their_mean_size": 11.4}, "LDA against r²SCAN+rVV10": {"on_each_member's_sign": {"agree": 3, "disagree": 0}, "on_each_pair's_order": {"agree": 3, "disagree": 0}, "mean_difference": -0.427, "mean_absolute_difference_as_percent_of_the_mean_size": 15.1, "mean_absolute_difference_in_changes_between_members_as_percent_of_their_mean_size": 40.9}, "HSE06 against r²SCAN+rVV10": {"on_each_member's_sign": {"agree": 3, "disagree": 0}, "on_each_pair's_order": {"agree": 3, "disagree": 0}, "mean_difference": 1.17, "mean_absolute_difference_as_percent_of_the_mean_size": 41.4, "mean_absolute_difference_in_changes_between_members_as_percent_of_their_mean_size": 9.1}, "dielectric-dependent hybrid against r²SCAN+rVV10": {"on_each_member's_sign": {"agree": 3, "disagree": 0}, "on_each_pair's_order": {"agree": 3, "disagree": 0}, "mean_difference": 1.25, "mean_absolute_difference_as_percent_of_the_mean_size": 44.5, "mean_absolute_difference_in_changes_between_members_as_percent_of_their_mean_size": 6.8}}}]}